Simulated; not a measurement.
{"formula": "Tm2Mo2C3", "space_group": "C2/m", "property": "Bader charges", "method": {"name": "r²SCAN, with Bader's analysis of the density", "program": "our DFT code", "known_error": "In our tests on ten compounds of lanthanides with 4f in the core, our DFT code's charge on the lanthanide was 0.03 to 0.08 e higher than VASP's, and no other element's differed by more."}, "notes": ["A Bader charge is not an oxidation state: in a salt it's usually smaller, and in an alloy it also counts how the atoms share the space.", "Our own script averages the atoms' charges, and gives any maximum of the density on a bond between two like atoms of a non-metal or metalloid to those atoms.", "Electrons between the atoms, as in an electride, count as an atom's unless the density has a maximum there.", "The remaining notes are on the crystal's structure and ground state.", "Tm is calculated as trivalent, with its 4f electrons held in the core, so their moment and levels are left out. Its PAW file is pslibrary's, regenerated with an added f projector that was set by agreement with VASP."], "caution": "The crystal's structure or ground state is in some doubt; see the notes after the results.", "values": {"mean_charges_e": {"Tm": 1.67, "Mo": 0.9, "C": -1.72}, "mean_basin_volumes_Å3": {"Tm": 14.4, "Mo": 16.1, "C": 13.1}}, "structure": {"cell": {"a": 11.228, "b": 3.349, "c": 5.617, "beta": 108.56}, "sites": [["Tm", "4i", 0.385, 0, 0.6814], ["Mo", "4i", 0.1488, 0, 0.8706], ["C", "2a", 0, 0, 0], ["C", "4i", 0.2708, 0, 0.2456]], "relaxed_in": "r²SCAN", "starting_structure": "a calculated one from the Materials Project"}, "ground_state": {"method": "r²SCAN", "program": "our DFT code", "energy_above_hull_meV_per_atom": 38, "magnetic_order_without_4f_moments": "none"}, "notes_on_the_results": {"notes": ["The remaining notes are on the crystal's structure and ground state.", "The crystal lies 38 meV per atom above another structure of this formula, one from the Materials Project in space group C2/m too but with its atoms arranged differently."]}, "run_times": {"this_property": ["Our DFT code, r²SCAN single point with Bader charges (7 atoms, 972 k-points): 11 s on 16 vCPUs (AMD EPYC)."]}}